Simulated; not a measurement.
{"formula": "Ga2Se3", "space_group": "Cc", "property": "surface energy and band edges", "of": {"face": "(0 2 1)", "terminations": ["Se, with Se at 0.81 Å and Ga at 0.99 Å beneath it as cut", "Se, with Ga at 0.56 Å, Se at 0.68 Å, Ga at 1.27 Å and Se at 1.37 Å beneath it as cut"]}, "method": {"name": "r²SCAN on a slab", "program": "our DFT code"}, "notes": ["The cut breaks 5.1 Ga–Se (2.45 to 2.46 Å) bonds per nm², for the two new faces together.", "The slab's two sides differ, so its energy and stress are their means, and any pair of numbers is in the order of the terminations.", "The slab is bare and stoichiometric. A learned potential (PET-OMat) chose its cut.", "The remaining notes are on the crystal's structure and ground state.", "The gap in r²SCAN is typically 20 to 30% too narrow, by our tests."], "caution": "Some of these results are doubtful; see the notes after them.", "structure": {"cell": {"a": 6.727, "b": 11.827, "c": 6.695, "beta": 108.64}, "sites": [["Ga", "4a", 0, 0.0852, 0], ["Ga", "4a", 0.0321, 0.2512, 0.5035], ["Se", "4a", 0.1341, 0.4146, 0.3634], ["Se", "4a", 0.145, 0.2566, 0.8899], ["Se", "4a", 0.1619, 0.0781, 0.3851]], "relaxed_in": "r²SCAN", "starting_structure": "a measured one from the Crystallography Open Database", "slab": {"atoms": 50, "thickness_A": 21.6, "surface_cell": {"a": 6.73, "b": 8.76, "gamma": 82.0}}}, "values": {"mean_surface_energy_J_per_m2": null, "ionisation_energy_eV": null, "electron_affinity_eV": null}, "ground_state": {"method": "r²SCAN", "program": "our DFT code", "energy_above_hull_meV_per_atom": 0, "magnetic_order": "none"}, "notes_on_the_results": {"notes": ["As cut, the slab has an electric field inside, from a polar cut or from charge that passes between its sides, and it wasn't relaxed. Another termination of this face needn't have one. Such a field tilts a slab's levels, and makes its energy depend on its thickness. So its figures are unreliable, and none is given as a value.", "The remaining notes are on the crystal's structure and ground state.", "Only estimates put some other structures of this formula higher, so one may still be lower. They rest partly on a stored DFT result in VASP's r²SCAN, shifted by a fit to the scale of our DFT code's r²SCAN, and partly on a structure that a learned potential relaxed, and DFT didn't."], "on_the_method": {"known_error": "None applies, since it gives no value."}}, "run_times": {"this_property": ["The learned potential PET-OMat, screening and relaxations of candidate slabs, 4 runs (at most 128 atoms): from 1.7 min (1 face) to 8.8 min (14 faces) on 16 vCPUs, summing to 15 min.", "Our DFT code, r²SCAN relaxation in a fixed cell, 7 runs (cell with vacuum): from 57 s (30 atoms, 9 k-points, 4 steps) to 10 min (30 atoms, 36 k-points, 4 steps) on 16 vCPUs, summing to 28 min.", "Our DFT code, r²SCAN single point, 8 runs: from 7 s (10 atoms, 54 k-points) to 51 s (30 atoms, 9 k-points, cell with vacuum) on 4 vCPUs (AMD EPYC), summing to 3.0 min.", "Our DFT code, r²SCAN single point, 19 runs: from 11 s (20 atoms, 36 k-points) to 11 min (50 atoms, 63 k-points, cell with vacuum) on 16 vCPUs, summing to 70 min.", "Our DFT code, r²SCAN single point (100 atoms, 35 k-points, cell with vacuum): 29 min on 32 vCPUs (AMD EPYC).", "Our DFT code, r²SCAN single point with band energies, 3 runs (40 atoms, bands at 20 k-points, cell with vacuum): from 94 s (9 k-points) to 25 min (72 k-points) on 16 vCPUs, summing to 29 min.", "Our DFT code, r²SCAN single point with band energies, 2 runs (10 atoms, bands at 1 k-point): 6 s (3×3×3 k-mesh) and 7 s (36 k-points) on 4 vCPUs (AMD EPYC).", "Our DFT code, HSE06 single point with band energies (10 atoms, 36 k-points, bands at 1 k-point): 79 s on 16 vCPUs (Intel Xeon).", "Our DFT code, HSE06 single point, 3 runs (30 atoms, cell with vacuum): from 5.1 min (4 k-points) to 12 min (9 k-points) on 16 vCPUs (AMD EPYC), summing to 24 min.", "Together these used 60 vCPU-hours.", "These runs were for 7 cuts of its faces together."]}}